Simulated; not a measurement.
{"formula": "Cs2CO3", "space_group": "P2_1/c", "property": "relaxed structure and ground state", "method": {"name": "B3LYP", "program": "dft", "in_general": "The crystal is relaxed with density functional theory in a plane-wave PAW code, using B3LYP, a hybrid functional that was fitted to molecules, with a fifth of exact exchange, with spin. DFT starts from a learned potential's guess (PET-MAD or PET-OMat) where that lies near the starting structure, and from the starting structure too where the guess goes far. A few collinear magnetic orders are tried wherever a moment survives, and the relaxation keeps the starting symmetry unless such an order lowers it. All this is at 0 K, for perfectly ordered crystals, without zero-point energy, spin–orbit coupling, a Hubbard U or long-range dispersion forces. Here r²SCAN relaxes each crystal first and searches its magnetic orders. B3LYP then relaxes it again on a coarser k-mesh, and its energy is corrected to the usual mesh by the change that r²SCAN shows between the two. In HSE06, where we tested it, that leaves an error of about 2 meV per atom in an insulator, and up to 20 in a metal. Where both functionals give a crystal no moments and a gap of over 0.15 eV, and r²SCAN shows that the coarser mesh displaces its structure, that is corrected in the same way."}, "values": {"volume_Å3_per_atom": 23.13, "density_g_per_cm3": 3.9, "formation_energy_eV_per_atom": -1.833, "band_gap_eV": 4.84, "least_direct_gap_eV": 4.84, "magnetic_order": "none"}, "structure": {"cell": {"a": 6.282, "b": 10.654, "c": 8.302, "beta": 92.46}, "sites": [["Cs", "4e", 0.2471, 0.2163, 0.484], ["Cs", "4e", 0.2537, 0.5826, 0.3286], ["C", "4e", 0.2486, 0.5846, 0.7329], ["O", "4e", 0.0735, 0.6399, 0.7673], ["O", "4e", 0.2471, 0.0333, 0.1949], ["O", "4e", 0.4253, 0.6469, 0.7332]], "relaxed_in": "B3LYP", "starting_structure": "a calculated one from the Materials Project", "before_relaxation": {"space_group": "P2_1/c", "cell": {"a": 6.166, "b": 10.399, "c": 7.989, "beta": 97.02}, "sites": [["Cs", "4e", 0.2385, 0.2163, 0.4773], ["Cs", "4e", 0.2582, 0.5834, 0.3183], ["C", "4e", 0.2542, 0.5803, 0.7367], ["O", "4e", 0.0982, 0.6262, 0.8141], ["O", "4e", 0.2415, 0.0364, 0.1774], ["O", "4e", 0.4234, 0.6504, 0.7154]]}}, "notes_on_the_results": {"notes": ["Relaxed Cs₂CO₃: space group P2_1/c, 24 atoms in the primitive cell, 23.13 Å³ per atom, 3.90 g/cm³", "Neighbours: Cs1 has 6 O at 3.06 to 3.22 Å [CsO₆ octahedron, angles 79 to 114°]. Cs2 has 8 O at 3.19 to 3.55 Å and 1 C at 3.36 Å [3 more C at 3.63 to 3.65 Å]. C has 3 O (2 at 1.29 and 1 at 1.30 Å) and 1 Cs at 3.36 Å. O1 has 1 C at 1.29 Å and 4 Cs at 3.06 to 3.22 Å. O2 has 1 C at 1.30 Å and 5 Cs (1 at 3.09, 3 at 3.19 and 1 at 3.28 Å). O3 has 1 C at 1.29 Å and 5 Cs at 3.14 to 3.55 Å.", "DFT ends in this structure both from the starting structure and from a learned potential's guess. Those two relaxations were in r²SCAN, from whose result B3LYP went on.", "Formation energy: −1.833 eV per atom, from bcc Cs (space group Im-3m), graphite (space group P6_3/mmc) and O₂ molecules.", "Magnetism: no moments.", "r²SCAN had relaxed the crystal to 21.17 Å³ per atom.", "Band gap (B3LYP): 4.84 eV, direct, at Γ. On this structure r²SCAN's gap is 3.47 eV, and direct."]}, "run_times": {"this_calculation": ["The learned potential PET-MAD, first guess at the structure, which DFT may not use (24 atoms): 13 s on 4 vCPUs (Intel Xeon).", "r²SCAN single point, 4 runs (24 atoms): from 10 s (24 k-points, spin-polarised) to 15 s (80 k-points) on 16 vCPUs, summing to 50 s.", "r²SCAN single point (24 atoms, 6 k-points): 11 s on 4 vCPUs (Intel Xeon).", "r²SCAN relaxation, 2 runs (24 atoms): 12 s (12 k-points, 8 steps) and 16 s (24 k-points, 9 steps) on 16 vCPUs (AMD EPYC).", "B3LYP relaxation, 2 runs (24 atoms): 22 s (6 k-points, 2 steps) and 2.2 min (8 k-points, 9 steps) on 16 vCPUs.", "r²SCAN single point with band energies (24 atoms, 24 k-points, bands at 56 k-points): 15 s on 16 vCPUs (Intel Xeon).", "r²SCAN single point with band energies (24 atoms, 24 k-points, bands at 5 k-points): 19 s on 4 vCPUs (Intel Xeon).", "B3LYP single point (24 atoms, 12 k-points): 13 s on 16 vCPUs (Intel Xeon).", "Together these used 73 vCPU-minutes."]}}